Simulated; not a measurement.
{"formula": "MgSiP2", "space_group": "I-42d", "property": "relaxed structure and ground state", "method": {"name": "LAK", "program": "VASP 6.6.1", "in_general": "The crystal is relaxed with density functional theory in VASP, a plane-wave PAW code, using LAK, a meta-GGA functional, with spin. DFT starts from a learned potential's guess (PET-MAD or PET-OMat) where that lies near the starting structure, and from the starting structure too where the guess goes far. A few collinear magnetic orders are tried wherever a moment survives, and the relaxation keeps the starting symmetry unless such an order lowers it. All this is at 0 K, for perfectly ordered crystals, without zero-point energy, spin–orbit coupling, a Hubbard U or long-range dispersion forces. VASP gives the energies, forces and stresses, and our own optimiser moves the atoms and the cell, with the stress corrected for the finite cutoff."}, "values": {"volume_Å3_per_atom": 21.02, "density_g_per_cm3": 2.26, "formation_energy_eV_per_atom": -0.541, "band_gap_eV": 2.09, "least_direct_gap_eV": 2.09, "magnetic_order": "none"}, "structure": {"cell": {"a": 5.703, "c": 10.342}, "sites": [["Mg", "4a", 0, 0, 0], ["Si", "4b", 0, 0, 0.5], ["P", "8d", 0.2915, 0.25, 0.125]], "relaxed_in": "LAK", "starting_structure": "a calculated one from the Open Quantum Materials Database", "before_relaxation": {"space_group": "I-42d", "cell": {"a": 5.737, "c": 10.253}, "sites": [["Mg", "4a", 0, 0, 0], ["Si", "4b", 0, 0, 0.5], ["P", "8d", 0.2911, 0.25, 0.125]]}}, "notes_on_the_results": {"notes": ["Relaxed MgSiP₂: space group I-42d, 8 atoms in the primitive cell, 21.02 Å³ per atom, 2.26 g/cm³", "Neighbours: Mg has 4 P at 2.54 Å [MgP₄ tetrahedron, angles 105 to 119°]. Si has 4 P at 2.26 Å [SiP₄ tetrahedron]. P has 2 Si at 2.26 Å (117° apart) and 2 Mg at 2.54 Å. The shortest Mg–Mg distance is 3.85 Å, Mg–Si 3.85 Å and Si–Si 3.85 Å.", "Formation energy: −0.541 eV per atom, from hcp Mg (space group P6_3/mmc), Si (space group Fd-3m) and black P (space group Cmce; measured enthalpies start from red P or else from white P, which lies higher).", "Magnetism: no moments survive from a start with parallel spins.", "Band gap (LAK): 2.09 eV, direct, at Γ."]}, "run_times": {"this_calculation": ["VASP, LAK single point, 2 runs (8 atoms): 60 s (32 k-points, spin-polarised, light settings) and 78 s (147 k-points) on 4 vCPUs (AMD EPYC).", "The learned potential PET-OMat, finite-difference Hessian to precondition DFT's relaxation (8 atoms): 11 s on 4 vCPUs (AMD EPYC).", "VASP, LAK relaxation (8 atoms, 32 k-points, 4 steps): 3.0 min on 4 vCPUs (AMD EPYC).", "VASP, LAK single point with band energies (8 atoms, 75 k-points, bands at 53 k-points): 3.2 min on 4 vCPUs (Intel Xeon).", "Together these used 35 vCPU-minutes."]}}